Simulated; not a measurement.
{"formula": "Au2Ga3", "space_group": "P-3m1", "property": "Bader charges", "method": {"name": "r²SCAN, with Bader's analysis of the density", "program": "our DFT code", "known_error": "In our tests on over 100 crystals, our DFT code's and VASP's mean charges of an element differed by 0.01 e in the median, and by about 0.3 e at most, in perchlorates, where our DFT code's match a calculation with all the electrons."}, "notes": ["Sites are numbered by element in the order of the structure's list, and are given only where an element's atoms differ by 0.05 e or more.", "A Bader charge is not an oxidation state: in a salt it's usually smaller, and in an alloy it also counts how the atoms share the space.", "Our own script averages the atoms' charges, and gives any maximum of the density on a bond between two like atoms of a non-metal or metalloid to those atoms.", "Electrons between the atoms, as in an electride, count as an atom's unless the density has a maximum there.", "The values leave out spin–orbit coupling."], "structure": {"cell": {"a": 4.254, "c": 6.05}, "sites": [["Au", "2d", "1/3", "2/3", 0.2089], ["Ga", "1a", 0, 0, 0], ["Ga", "2d", "1/3", "2/3", 0.6509]], "relaxed_in": "r²SCAN", "starting_structure": "a calculated one from the Alexandria database"}, "values": {"mean_charges_e": {"Au": -0.89, "Ga": 0.59}, "charges_of_unlike_sites_e": {"Ga1": 0.53, "Ga2": 0.63}, "mean_basin_volumes_Å3": {"Au": 24.0, "Ga": 15.6}}, "ground_state": {"method": "r²SCAN", "program": "our DFT code", "energy_above_hull_meV_per_atom": 90, "magnetic_order": "none"}, "run_times": {"this_property": ["Our DFT code, r²SCAN single point with Bader charges (5 atoms, 1,176 k-points): 16 s on 4 vCPUs (AMD EPYC)."]}}